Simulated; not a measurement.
{"formula": "CsBaNpO4", "space_group": "I4mm", "property": "band gap", "method": {"name": "HSE06, without phonons or spin–orbit coupling", "program": "dft", "known_error": "We have no test on such magnets, and in our tests on four magnetic dioxides of actinides HSE06 missed the measured gap by 0.3 eV on average."}, "notes": ["The least direct gap is taken within one spin.", "HSE06's band edges were sought on its k-mesh, at points where the ground state's bands lie at or near their edges, and where its own levels pointed to a narrower gap. So a place that symmetry doesn't fix is usually taken from those bands, and is only rough.", "Spin–orbit coupling, which is left out, splits a partly filled f shell, and may change this gap markedly.", "Coordinates of k are in the reciprocal axes of the conventional cell.", "The remaining notes are on the crystal's structure and ground state.", "A partly filled 5f shell has several states in r²SCAN, and a calculation can end in one that is up to 0.1 eV per atom above the lowest, with another gap and another ranking of the magnetic orders.", "The ground state's moments on neptunium are the spins alone, without the orbital moments that spin–orbit coupling brings. The real moments on neptunium, and their order, may be quite different, or they may vanish.", "r²SCAN puts the filled 5f levels of neptunium too high and the empty ones too low, so the real gap may be much wider than r²SCAN's, as it was by 1.5 to 2 eV in our tests of three dioxides.", "r²SCAN can choose the wrong magnetic order, or give one to a crystal that really has none."], "caution": "The crystal's structure or ground state is in some doubt; see the notes after the results.", "values": {"band_gap_eV": 2.78, "gap_type": "indirect", "valence_top_at": "Γ", "conduction_bottom_at": "zone-boundary point k = (0.5, 0.5, 0)", "least_direct_gap_eV": 3.31, "least_direct_gap_at": "near k = (0.2, 0, 1)", "band_gap_with_spin_orbit_eV": null}, "structure": {"cell": {"a": 4.474, "c": 13.718}, "sites": [["Cs", "2a", 0, 0, 0], ["Ba", "2a", 0, 0, 0.2902], ["Np", "2a", 0, 0, 0.6494], ["O", "2a", 0, 0, 0.504], ["O", "2a", 0, 0, 0.7948], ["O", "4b", 0, 0.5, 0.1657]], "relaxed_in": "r²SCAN", "starting_structure": "a calculated one from the Alexandria database"}, "ground_state": {"method": "r²SCAN", "program": "dft", "energy_above_hull_meV_per_atom": 22, "band_gap_eV": 0.79, "band_gap_with_spin_orbit_eV": 0.62, "magnetic_order": "ferromagnetic", "kind_of_order_is_decided_in_this_method": false}, "notes_on_the_results": {"notes": ["Both edges belong to the majority spin.", "HSE06 with spin–orbit coupling isn't set up here for magnets. The change that the coupling makes in r²SCAN would leave a gap of 2.61 eV, but what it does to this partly filled shell there needn't hold in HSE06.", "The remaining notes are on the crystal's structure and ground state.", "The magnetic order is undecided, since an order that lay near or below parallel spins in rougher runs has no final run on this structure.", "A distortion to a lower symmetry strains the crystal by up to 0.2% and shifts atoms by up to 0.05 Å, which is averaged out in the structure that is given."]}, "run_times": {"this_property": ["HSE06 single point with band energies, 2 runs (7 atoms, 60 k-points, bands at 7 k-points, spin-polarised): 2.1 to 2.9 min each on 16 vCPUs (AMD EPYC).", "PBEsol+U single point, 3 runs (7 atoms, 20 k-points, spin-polarised): 7 to 22 s each on 4 vCPUs (Intel Xeon), summing to 43 s.", "PBEsol+U search for the lowest filling of the orbitals (7 atoms, 20 k-points, spin-polarised, light settings): 60 s on 4 vCPUs (Intel Xeon).", "Together these used 87 vCPU-minutes."]}}